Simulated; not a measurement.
{"formula": "Ir2S2BrCl", "space_group": "Pmm2", "property": "spin–orbit splittings at the band edges", "method": {"name": "r²SCAN with spin–orbit coupling", "program": "dft", "known_error": "In our tests on 11 semiconductors with no atom heavier than tellurium, r²SCAN's split-off energies were typically 5% under the measured ones (in Carrier and Wei, arXiv:cond-mat/0403409), while its gaps are usually too narrow, and its spin splittings have had only one test against measurement (Sakano et al., arXiv:1205.3005)."}, "notes": ["The bands, and so the gap, were made self-consistent with spin–orbit coupling, with no atom moved.", "Coordinates of k are in the reciprocal axes of the conventional cell.", "The remaining notes are on the crystal's structure and ground state.", "The ground state's two gaps alone don't show whether spin–orbit coupling has inverted the bands."], "caution": "Some of these results are doubtful; see the notes after them.", "structure": {"cell": {"a": 3.558, "b": 4.608, "c": 7.635}, "sites": [["Ir", "1a", 0, 0, 0], ["Ir", "1d", 0.5, 0.5, 0.266], ["S", "1b", 0, 0.5, 0.0692], ["S", "1c", 0.5, 0, 0.1961], ["Br", "1b", 0, 0.5, 0.5032], ["Cl", "1c", 0.5, 0, 0.7837]], "relaxed_in": "r²SCAN+rVV10", "starting_structure": "a calculated one, made by putting other elements into a structure from the Materials Project or the Crystallography Open Database and relaxing it with the learned potential PET-OMat"}, "values": {"r²SCAN_gap_without_the_coupling_eV": 0.32, "r²SCAN_gap_with_the_coupling_eV": 0.43, "valence_top_at": "zone-boundary point k = (0, 0, 0.5)", "conduction_bottom_at": "near k = (0.35, 0, 0.5)", "valence_spin_splitting_meV": 0, "valence_spin_splitting_coefficient_α_eV_Å": 0.25, "conduction_spin_splitting_meV": 11}, "ground_state": {"method": "r²SCAN+rVV10", "program": "dft", "energy_above_hull_meV_per_atom": 22, "magnetic_order": "none"}, "notes_on_the_results": {"notes": ["In so narrow a gap the coupling may have inverted the bands, which this calculation doesn't check.", "r²SCAN's gap with the coupling, 0.43 eV, is well under HSE06's with spin–orbit coupling, 1.26, which can make the spin splittings many times too large.", "Without the coupling, neither edge is a threefold level that lies clear of the other bands, so no split-off energy is given.", "Spins at the valence edge: the band's two branches lie within 1 meV of each other. Near the zone-boundary point k = (0, 0, 0.5) they part by 2αk, with a linear coefficient α of 0.25 eV Å along [0 1 0] and next to nothing across it. The spins keep mostly to one axis, along [1 0 0]. Their component along it makes up 98% of their squared length, with each direction of k weighted by its splitting squared. Rashba's pattern makes up 65% of the spins' squared length, with the same weights.", "Spins at the conduction edge: the band's two branches lie 11 meV apart, with their spins along [0 1 0]. The edge is a valley away from the k-points at which time reversal makes them meet, so it has no linear coefficient. Of such points the band comes nearest to the edge at the zone-boundary point k = (0, 0, 0.5), 29 meV higher, near which its branches part by 2αk, with α of 0.48 eV Å along [0 1 0] and next to nothing across it.", "The remaining notes are on the crystal's structure and ground state.", "The crystal's relaxation moved far from the starting structure.", "In r²SCAN+rVV10, a gap as narrow as this crystal's is often half the real one, or less."]}, "run_times": {"this_property": ["r²SCAN single point, 2 runs (6 atoms): 8 s (320 k-points) and 15 s (105 k-points) on 4 vCPUs.", "r²SCAN single point with band energies, 2 runs (6 atoms, 180 k-points): 14 s (bands at 192 k-points) and 21 s (bands at 23 k-points) on 4 vCPUs.", "r²SCAN+SOC single point with band energies (6 atoms, 120 k-points, with a search for the band edges over many further k-points): 17 s on 16 vCPUs (Intel Xeon).", "Together these used 8.4 vCPU-minutes."]}}